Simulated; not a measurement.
{"formula": "ZnBeTe2", "space_group": "Pmn2_1", "property": "point defect", "of": {"defect": "Mn on Zn's site"}, "method": {"name": "HSE06 supercell at one k-point, with the atoms held where r²SCAN+rVV10 left them after a search in PBEsol, and corrected for its size", "program": "VASP 6.6.1, with our DFT code for the band gap and the permittivities, and pydefect 0.10.1 for the correction", "known_error": "Twelve levels of V to Ni in five semiconductors, none an oxide or halide, lay 0.2 eV too near the valence band on average and up to 0.75."}, "notes": ["Charges from +3 to −3 were calculated, in a supercell of 48 atoms whose images lie 10.2 Å apart. There, at one mean-value k-point, away from Γ, VASP relaxed 39 defect structures with PBEsol, and then, with r²SCAN+rVV10, the best at each charge that the defect held. A relaxation stops, often at its first step in the second functional, once it is predicted to gain under 4 meV more in the first or 8 meV in the second, and that gain is counted. One that runs out of steps may have up to 50 meV left. The size correction (after Kumagai and Oba) uses a static permittivity of 9.2 to 9.4 by axis.", "Where Mn has a partly filled d or f shell, its levels are less sure, since its structures and spins come from semilocal functionals, and a hybrid too can misplace such a shell.", "Only the nearest neighbours are listed, so longer bonds may be left out.", "The remaining notes are on the crystal's structure and ground state.", "The gap in r²SCAN+rVV10 is typically 20 to 30% too narrow, by our tests.", "With spin–orbit coupling a gap in r²SCAN+rVV10 is usually too narrow, so it needn't be nearer the real one than the gap without."], "caution": "Some of these results are doubtful; see the notes after them.", "structure": {"cell": {"a": 4.134, "b": 8.298, "c": 5.859}, "sites": [["Zn", "2a", 0, 0.1342, 0], ["Be", "2a", 0, 0.6169, 0.0014], ["Te", "2a", 0, 0.3887, 0.2672], ["Te", "2a", 0, 0.8625, 0.229]], "relaxed_in": "r²SCAN+rVV10", "starting_structure": "a calculated one from the Alexandria database"}, "values": {"host_band_gap_eV": 2.63, "stable_charges": [0], "transition_levels": []}, "ground_state": {"method": "r²SCAN+rVV10", "program": "our DFT code", "energy_above_hull_meV_per_atom": 13, "magnetic_order": "none"}, "notes_on_the_results": {"notes": ["VASP then ran HSE06 on three of the defect's structures and on the perfect cell, with the atoms held. Those are the states that were stable in r²SCAN or might become so, with any other spin that lay lowest in PBEsol but that neither of the two could hold, and the hybrid hasn't tested any other charge. The valence-band top is the perfect cell's highest level, moved by r²SCAN's step from its k-point to the true top, and the gap of 2.6 eV is HSE06's by our DFT code. These values leave out spin–orbit coupling, which narrows the ground state's gap by 0.25 eV.", "The defect is neutral at every Fermi level, with no level found in the gap. No positive state was found to be stable in the gap. No negative state was found to be stable in the gap (though the crossing (0/−1) lies only 0.19 eV inside the conduction band).", "Counting from the valence-band top, the study from r²SCAN+rVV10's energies, in the same gap, has (0/−1) at 2.52 eV.", "At a charge of 0, with five unpaired electrons and 98% of the atoms' spin on one Mn, it has 4 Te at 2.70 Å, where Zn had 4 Te at 2.62 Å.", "In HSE06 some of the charge is in a band at a charge of −3, so that state is left out.", "HSE06 often makes so wide a gap too narrow, by a few tenths of an eV or, in the widest, by over 2 eV, so levels may lie further from one edge or both than is given, and one just inside the true gap may be missed."]}, "run_times": {"this_property": ["Our DFT code, r²SCAN single point, 2 runs (8 atoms): 7 s (48 k-points) and 15 s (210 k-points) on 4 vCPUs (AMD EPYC).", "Our DFT code, r²SCAN single point with band energies, 2 runs (8 atoms, 48 k-points): 13 s (bands at 18 k-points) and 26 s (bands at 87 k-points) on 4 vCPUs (AMD EPYC).", "Our DFT code, HSE06 single point with band energies (8 atoms, 64 k-points, bands at 1 k-point): 46 s on 16 vCPUs (Intel Xeon).", "Our DFT code, r²SCAN single point with band energies (8 atoms, 108 k-points, bands at 4 k-points): 11 s on 4 vCPUs (Intel Xeon).", "Our DFT code, r²SCAN DFPT Γ-point phonons, permittivity and Born charges with their ground state (8 atoms, 80 k-points, 350-point k-mesh for the density and further k-points of its own for the field's response): 74 s on 16 vCPUs (Intel Xeon).", "pydefect, finite-size charge corrections, 45 runs: 1 to 3 s each on 4 vCPUs (AMD EPYC), summing to 1.8 min.", "Its runs, timed or not, include those on the perfect crystal, and the semilocal search for the defect's structures."]}}